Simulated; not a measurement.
{"formula": "C8H5Mn2NO8", "space_group": "P-1", "property": "effective masses", "method": {"name": "r²SCAN+rVV10 without spin–orbit coupling or phonons, as the bare bands' conductivity masses, averaged over each edge's carriers at 300 K", "program": "The DFT code and BoltzTraP2 26.3.1", "known_error": "We have no test on magnets or on bands as narrow as its electrons' and holes', whose masses depend strongly on the functional, and whose real carriers often hop as small polarons."}, "notes": ["A carrier's mass is the harmonic mean over directions.", "The distance to the next band is the least at one k-point, among the states within 0.1 eV of the edge.", "The moments are held in their order, which a real crystal may have lost at 300 K. Another order, even of nearly the same energy, can halve or double a heavy mass.", "Values are capped at 50 mₑ. A heavier mass is only rough, and the interpolation's noise can make it far too light.", "The remaining notes are on the crystal's structure and ground state.", "Without a U, the gap in r²SCAN+rVV10 of a compound with moments on an open d shell can be several times too narrow.", "r²SCAN+rVV10 can choose the wrong magnetic order, or give one to a crystal that really has none."], "caution": "Some of these results are doubtful; see the notes after them.", "values": {"electron_mass_mₑ": 19, "electron_masses_by_direction_mₑ": {"along a": 6.7, "at 9° from the normal to the ab plane": "over 50", "at 2° from the normal to the ac plane": "over 50"}, "electron_density_of_states_mass_mₑ": 12, "effective_density_of_conduction_states_at_300_K_per_cm3": 1e+21, "distance_to_the_next_conduction_band_of_its_spin_eV": 0.06, "hole_mass_mₑ": "over 50", "hole_masses_by_direction_mₑ": {"at 3° from a": "over 50", "at 9° from the normal to the ab plane": "over 50", "at 2° from the normal to the ac plane": "over 50"}, "hole_density_of_states_mass_mₑ": 18, "effective_density_of_valence_states_at_300_K_per_cm3": 1.9e+21, "distance_to_the_next_valence_band_of_its_spin_eV": 0.28}, "structure": {"cell": {"a": 6.657, "b": 9.028, "c": 9.047, "alpha": 74.58, "beta": 72.44, "gamma": 70.27}, "sites": [["N", "2i", 0.1912, 0.1295, 0.4409], ["H", "2i", 0.2171, 0.5937, 0.0625], ["H", "2i", 0.3088, 0.9147, 0.7845], ["H", "2i", 0.3189, 0.758, 0.3709], ["H", "2i", 0.3557, 0.7834, 0.1133], ["H", "2i", 0.4141, 0.5933, 0.1813], ["Mn", "2i", 0.088, 0.3904, 0.3259], ["Mn", "2i", 0.2039, 0.362, 0.9322], ["C", "2i", 0.1663, 0.2347, 0.6642], ["C", "2i", 0.1997, 0.064, 0.1985], ["C", "2i", 0.2181, 0.0934, 0.5878], ["C", "2i", 0.2319, 0.011, 0.3641], ["C", "2i", 0.2891, 0.9369, 0.6651], ["C", "2i", 0.294, 0.8512, 0.4343], ["C", "2i", 0.3245, 0.8136, 0.5868], ["C", "2i", 0.393, 0.6416, 0.6643], ["O", "2i", 0.0537, 0.3665, 0.5994], ["O", "2i", 0.1239, 0.5236, 0.0894], ["O", "2i", 0.1445, 0.2156, 0.1549], ["O", "2i", 0.2223, 0.9651, 0.1188], ["O", "2i", 0.242, 0.2099, 0.7818], ["O", "2i", 0.2605, 0.5597, 0.6924], ["O", "2i", 0.422, 0.4119, 0.3031], ["O", "2i", 0.4483, 0.6761, 0.0896]], "relaxed_in": "r²SCAN+rVV10", "starting_structure": "a measured one from the Crystallography Open Database"}, "ground_state": {"method": "r²SCAN+rVV10", "program": "dft", "energy_above_hull_meV_per_atom": 155, "magnetic_order": "antiferromagnetic"}, "notes_on_the_results": {"notes": ["Electrons: 6.69 mₑ along a, 210 at 9° from the normal to the ab plane and 850 at 2° from the normal to the ac plane, with a harmonic mean of 19.3. Their density-of-states mass, with all bands and valleys, is 11.8 mₑ. At the edge's own wavevector, the next band of its spin lies 0.19 eV higher. Among the states within 0.1 eV of the edge, that vertical distance falls to about 0.06 eV.", "Holes: 1300 mₑ at 3° from a, 3500 at 9° from the normal to the ab plane and 11000 at 2° from the normal to the ac plane, with a harmonic mean of 2700. Their density-of-states mass, with all bands and valleys, is 17.6 mₑ. At the edge's own wavevector, the next band of its spin lies 0.28 eV lower. Among the states within 0.1 eV of the edge, that vertical distance is no smaller.", "The gap of these bands, 0.72 eV, is well under HSE06's, 2.29, so their edges may be other states than the real ones, or have other shapes.", "The magnetic cell is twice as large as the crystal's primitive cell. That folds the bands, so the next band can be the same one, brought from another wavevector."]}, "run_times": {"this_property": ["r²SCAN+rVV10 single point with band energies, 5 runs (96 atoms, 48 k-points, spin-polarised): from 67 s (bands at 2 k-points) to 13 min (bands at 320 k-points) on 16 vCPUs (AMD EPYC), summing to 30 min.", "BoltzTraP2, band interpolation and Boltzmann transport (96 atoms, 18 bands, 231 irreducible k-points): 3 s on 4 vCPUs (AMD EPYC).", "Together these used 8.1 vCPU-hours."]}}